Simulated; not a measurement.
{"formula": "Ge2SiO6", "space_group": "C2/c", "property": "point defect", "of": {"defect": "interstitial H"}, "method": {"name": "DD-RSH-CAM supercell at one k-point, with the atoms held where r²SCAN left them after a search in PBEsol, and corrected for its size", "program": "VASP 6.6.1, with our DFT code for the band gap and the permittivities, and pydefect 0.10.1 for the correction", "known_error": "Hydrogen's levels were 0.13 eV from measured ones on average in eight semiconductors, though in wide gaps it came out deep where a shallow state is also seen."}, "notes": ["Charges from +1 to −1 were calculated, in a supercell of 72 atoms whose images lie 10.6 Å apart. There, at one mean-value k-point, away from Γ, VASP relaxed eleven defect structures with PBEsol, and then, with r²SCAN, the best at each charge that the defect held. A relaxation stops, often at its first step in the second functional, once it is predicted to gain under 4 meV more in the first or 8 meV in the second, and that gain is counted. One that runs out of steps may have up to 50 meV left. The size correction (after Kumagai and Oba) uses a static permittivity of 4.0 to 5.1 by axis.", "Only its likeliest places were calculated, so a lower one may have been missed. Only the nearest neighbours are listed, so longer bonds may be left out.", "In our tests on nine oxides of Zn, Cd or main-group metals, DD-RSH-CAM's gap was always wider than the measured one, by 0.7 eV on average. So this gap may be too wide, and levels may lie nearer one edge or both than is given.", "The remaining notes are on the crystal's structure and ground state.", "The crystal's structure is within 0.1 Å of space group Ibam.", "The gap in r²SCAN is typically 20 to 30% too narrow, by our tests."], "caution": "Some of these results are doubtful; see the notes after them.", "values": {"host_band_gap_eV": 9.04, "stable_charges": [1, -1], "transition_levels": [{"charges": "+1/-1", "above_valence_band_eV": 6.76, "below_conduction_band_eV": 2.28}]}, "structure": {"cell": {"a": 10.689, "b": 11.198, "c": 5.162, "beta": 118.77}, "sites": [["Ge", "8f", 0.2495, 0.0839, 0.378], ["Si", "4e", 0, 0.2509, 0.25], ["O", "8f", 0.0983, 0.3329, 0.537], ["O", "8f", 0.0989, 0.169, 0.1604], ["O", "8f", 0.2485, 0.0496, 0.7076]], "relaxed_in": "r²SCAN", "starting_structure": "a calculated one from the Alexandria database"}, "ground_state": {"method": "r²SCAN", "program": "our DFT code", "energy_above_hull_meV_per_atom": 76, "magnetic_order": "none"}, "notes_on_the_results": {"notes": ["VASP then ran DD-RSH-CAM on three of the defect's structures and on the perfect cell, with the atoms held. Those are the states that were stable in r²SCAN or might become so, and the hybrid hasn't tested any other charge. The valence-band top is the perfect cell's highest level, moved by r²SCAN's step from its k-point to the true top, and the gap of 9.0 eV is DD-RSH-CAM's by our DFT code. DD-RSH-CAM's share of exact exchange falls from 100% at short range to 40% at long range, which is the inverse of the crystal's electronic permittivity, and is half way between at 0.4 Å.", "As the Fermi level rises through the gap, the defect's charge goes from +1 to −1. (+1/−1) lies 6.76 eV above the valence-band top and 2.28 eV below the conduction-band bottom. It takes more than one electron at once (negative U), and there the charge 0 lies 0.44 eV higher.", "Counting from the valence-band top, the study from r²SCAN's energies, in HSE06's gap of 5.9 eV, has (+1/−1) at 4.41 eV. That puts (+1/−1) 1.49 eV below HSE06's conduction-band bottom.", "At a charge of +1, it has 1 O at 1.00 Å. At a charge of −1, it has 1 Ge at 1.57 Å.", "At a charge of 0, DD-RSH-CAM leaves a force of 1.4 eV/Å, net of any in the perfect cell, on an atom of a localised state that misses being stable by 0.44 eV, so that state might gain up to some tenths of an eV by relaxing.", "At a charge of −1 at least one starting structure didn't settle, or rearranged the whole cell, and is left out."]}, "run_times": {"this_property": ["Our DFT code, r²SCAN DFPT permittivity and Born charges with their ground state (18 atoms, 45 k-points, further k-points of its own for the field's response): 22 s on 16 vCPUs (AMD EPYC).", "Our DFT code, RPA@r²SCAN dielectric matrix at one q-point with its ground state (18 atoms, 2 k-points, 1,130 empty bands, 150 eV screening cutoff): 23 s on 16 vCPUs (AMD EPYC).", "Our DFT code, DD-RSH-CAM single point (18 atoms, 18 k-points): 41 s on 16 vCPUs (AMD EPYC).", "Our DFT code, DD-RSH-CAM's screened stand-in single point with band energies (18 atoms, 18 k-points, bands at 1 k-point): 40 s on 16 vCPUs (Intel Xeon).", "Our DFT code, r²SCAN single point, 2 runs (18 atoms): 11 s (45 k-points) and 33 s (144 k-points) on 4 vCPUs (Intel Xeon).", "Our DFT code, HSE06 single point with band energies (18 atoms, 18 k-points, bands at 1 k-point): 44 s on 16 vCPUs (AMD EPYC).", "Our DFT code, r²SCAN single point with band energies (18 atoms, 81 k-points, bands at 4 k-points): 22 s on 4 vCPUs (Intel Xeon Platinum 8488C).", "Our DFT code, r²SCAN DFPT Γ-point phonons, permittivity and Born charges with their ground state (18 atoms, 45 k-points, further k-points of its own for the field's response): 25 s on 16 vCPUs (AMD EPYC).", "pydefect, finite-size charge corrections, 14 runs: 2 to 4 s each on 4 vCPUs, summing to 41 s.", "Its runs, timed or not, include those on the perfect crystal, and the semilocal search for the defect's structures."]}}